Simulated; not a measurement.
{"formula": "Mg2ZrIn3", "space_group": "Cmmm", "property": "plasma frequency and Fermi velocity", "method": {"name": "r²SCAN", "program": "The DFT code and BoltzTraP2 26.3.1", "known_error": "In our tests on 28 metals, its plasma frequencies missed the measured ones by 13% in the median and were mostly too high, most of all in the magnets Fe and FeSn, at 1.7 and 2.6 times the measured."}, "notes": ["BoltzTraP2 interpolated the bands from 1782 irreducible k-points. The sums over the Fermi surface are at 300 K, without spin–orbit coupling. The plasma frequency is Drude's, unscreened. All electrons are taken to have one mean free path λ, which isn't calculated. Correlations that make electrons heavier are left out."], "values": {"plasma_frequency_eV": 4.01, "rms_fermi_velocity_1e5_m_per_s": 6.59, "resistivity_times_mean_free_path_1e-16_ohm_m2": 21.2, "lowest_plasma_frequency_eV": 3.59, "highest_plasma_frequency_eV": 4.63, "resistivity_times_mean_free_path_along_best_axis_1e-16_ohm_m2": 16.7, "resistivity_times_mean_free_path_along_worst_axis_1e-16_ohm_m2": 25.7}, "structure": {"cell": {"a": 4.442, "b": 13.585, "c": 4.317}, "sites": [["Mg", "4i", 0, 0.3324, 0], ["Zr", "2a", 0, 0, 0], ["In", "2c", 0.5, 0, 0.5], ["In", "4j", 0, 0.1673, 0.5]], "relaxed_in": "r²SCAN", "starting_structure": "a calculated one from the Alexandria database"}, "ground_state": {"method": "r²SCAN", "program": "dft", "energy_above_hull_meV_per_atom": 7, "magnetic_order": "none"}, "notes_on_the_results": {"notes": ["The plasma frequency is 4.63 eV along a, 3.73 along c and 3.59 along b, with a root mean square of 4.01. On their own k-mesh, these sums have 0.31 states per eV and atom at the Fermi level.", "The resistivity times λ is 16.7 × 10⁻¹⁶ Ω m² along a, 23.4 along c and 25.7 along b, with a harmonic mean of 21.2."]}, "run_times": {"this_property": ["r²SCAN single point with band energies (6 atoms, 336 k-points, bands at 116 k-points): 19 s on 4 vCPUs (AMD EPYC).", "r²SCAN single point with band energies, 6 runs (6 atoms, 336 k-points): from 9 s (bands at 320 k-points) to 20 s (bands at 1,782 k-points) on 16 vCPUs (AMD EPYC), summing to 71 s.", "BoltzTraP2, band interpolation and Boltzmann transport, 4 runs (6 atoms, 4 bands): from 6 s (116 irreducible k-points) to 25 s (1,782 irreducible k-points) on 4 vCPUs (AMD EPYC), summing to 45 s.", "Together these used 23 vCPU-minutes."]}}